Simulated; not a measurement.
{"material": "amorphous SiO₂/largely crystalline HfO₂ with an oxide layer of 75% Y and 25% Nb", "family": "dipole layers between amorphous silica and largely crystalline hafnia", "design": {"dopant": "Nb", "codopant": "Y", "share": 75}, "added_cations_1e14_per_cm2": {"Nb": 1.81, "Y": 5.44}, "method": "Learned potentials made this structure. NEP89 quenched the two films, and PET-MAD relaxed them, and then, with every mass set to 25 u, melted the middle of the stack at 5000 K, held it at 3200 K for 4.5 ps, cooled it to 1400 K in 9 ps and then to 100 K, and relaxed it. r²SCAN at 500 eV (PAW, Γ point, dipole correction) then relaxed it for up to 12 steps, towards 0.12 eV/Å. Atoms tagged 0 stayed where the potentials put them, and those tagged 2 moved as one body. The undoped stacks' and crystalline oxides' values were calculated beforehand in the DFT code, with the same PAW files. A threshold shift is the vacuum step of a blank, which is the same stack with a layer of HfO₂, less this stack's.", "check_against_measurements": "This method missed its check: for six elements, differences between mean shifts were 0.32 V off, where 0.25 was allowed and predicting no change gives 0.44. That supports a large change's direction, and not its size. The other quantities are unchecked. No measured shift was compared for Nb. Measured with Y alone, in other stacks: −0.14 V for 0.1 nm of its oxide, and −0.22 V for 0.7 nm (Zheng et al., IEEE Transactions on Electron Devices, 2022).", "limits": "There is no silicon channel, gate metal or fixed charge, and the layer was put at the interface by hand. The potentials have no explicit long-range electrostatics. PET-MAD's energies favour large dipoles more than r²SCAN's do, so it probably exaggerates differences between layers. The slab's free faces can set its gap. The melt's height is fixed by an assumed volume for each oxide, which the added thickness mostly repeats.", "note": "This is one small glass. Its step scatters from glass to glass by 0.6 to 1.2 V, depending on the layer, so only the mean of many is a prediction. A state's shares are as the DFT code divides it among the atoms, and another division would give other shares.", "zero_of_the_shifts": "The blank only adds HfO₂ to HfO₂, which should shift nothing, yet its vacuum step lies 0.26 ± 0.05 V from that of the stack with no layer, for an unknown cause. So the zero of these shifts is unsure by about that much, and those from the blank were mostly more negative than the measured ones.", "threshold_shift_of_all_cells_V": {"mean": -0.374, "standard_error": 0.071, "cells": 128, "mean_from_the_stack_with_no_layer": -0.109}, "r2SCAN": {"vacuum_step_hafnia_less_silica_eV": -1.185, "slab_gap_eV": 3.446, "highest_filled_state_shares": {"Si": 0.01, "O": 0.95, "Hf": 0.01, "Y": 0.03, "Nb": 0.0}, "lowest_empty_state_shares": {"Si": 0.0, "O": 0.36, "Hf": 0.04, "Y": 0.04, "Nb": 0.55}, "threshold_shift_V": -0.656, "largest_force_left_eV_per_angstrom": 0.526, "dopants": {"Nb": {"effective_coordination_number": 4.73, "oxygen_bond_angstrom": 1.91, "share_of_its_oxygens_on_Si": 0.4, "share_of_its_oxygens_on_Hf": 0.4}, "Y": {"effective_coordination_number": 5.2, "oxygen_bond_angstrom": 2.245, "share_of_its_oxygens_on_Si": 0.5, "share_of_its_oxygens_on_Hf": 0.5}}, "Si_O_Si_bridges": 40, "oxygens_on_one_Si": 16, "O_O_bonds": 0}, "structure_from_the_learned_potentials": {"cell_angstrom": [10.5, 10.5, 29.0], "elements": "Si O O O O Si Si O O O Si O Si O O Si Si O Si Si O O O O O O O Si O O Si O O O O O O O Si O Si Si O O Si O Si O O O O Si O O O O Si O O O Si O O Si O O Si O O Si Si Si O O O O Hf O O Hf Hf O O O O O Hf O O O O O Hf O O O Hf O O O O O O Hf O O Hf Hf Hf O O O O O Hf O O Hf Hf Hf O O Hf O O Hf O O O O Hf Hf O O Hf O Hf O Hf Hf O Hf Hf O O O O Y O O O Y O Y O O Nb Y O O Y Y Nb O O O", "tags": "1111101001001000110101010100110100111100100110101001001000011110010110111121112112111211121211222122111121221212211111122222212121221122221222221111111111111111111111", "positions_angstrom": [[9.104, 4.604, 11.528], [6.893, 8.743, 12.24], [4.101, 6.416, 11.831], [10.238, 9.631, 12.128], [9.625, 5.895, 10.713], [1.683, 9.349, 5.847], [9.162, 6.891, 9.513], [3.358, 4.165, 8.443], [4.925, 0.256, 5.605], [8.367, 8.142, 10.12], [9.61, 0.079, 6.032], [5.833, 0.377, 8.072], [0.148, 2.712, 13.28], [0.012, 7.313, 8.724], [5.95, 8.423, 5.275], [5.747, 9.278, 8.342], [8.038, 2.058, 9.934], [10.45, 4.143, 12.405], [7.364, 8.308, 6.12], [4.561, 1.008, 13.353], [2.105, 6.207, 7.691], [0.918, 9.259, 14.544], [8.967, 1.576, 5.854], [9.204, 2.533, 14.063], [4.511, 8.769, 7.396], [5.768, 8.965, 9.899], [7.072, 8.589, 7.703], [4.584, 9.181, 5.802], [8.94, 0.853, 10.525], [3.782, 2.092, 9.797], [1.116, 0.447, 8.152], [4.868, 2.17, 12.261], [8.209, 4.13, 6.544], [3.106, 8.949, 5.124], [8.955, 10.338, 14.42], [5.188, 4.238, 10.684], [6.459, 1.954, 10.26], [3.46, 10.467, 12.963], [8.014, 2.541, 6.776], [8.266, 6.064, 8.444], [10.045, 9.322, 13.754], [0.682, 6.831, 7.319], [0.907, 7.991, 6.241], [0.427, 1.613, 12.104], [6.873, 8.142, 10.799], [1.533, 2.036, 8.137], [10.413, 0.402, 11.112], [8.243, 2.182, 8.348], [1.967, 5.435, 10.47], [2.145, 10.183, 7.159], [6.48, 2.259, 6.368], [5.043, 2.618, 10.703], [10.131, 0.107, 7.589], [10.202, 5.732, 6.663], [5.075, 4.633, 14.491], [7.892, 6.78, 5.95], [8.597, 5.654, 6.894], [3.987, 2.076, 7.177], [8.492, 9.428, 5.712], [9.195, 7.887, 14.01], [2.589, 5.854, 11.974], [4.109, 6.289, 9.308], [8.56, 3.441, 10.603], [5.31, 1.259, 6.809], [0.48, 10.253, 5.153], [2.792, 4.499, 12.853], [3.064, 2.584, 8.375], [0.902, 0.136, 9.794], [6.438, 6.563, 10.672], [2.675, 5.5, 9.01], [5.003, 5.861, 10.592], [1.679, 6.876, 16.852], [8.852, 0.055, 18.352], [1.665, 8.149, 17.893], [1.809, 9.249, 22.062], [5.038, 5.504, 18.066], [7.052, 9.462, 18.372], [7.145, 6.627, 15.674], [8.808, 9.249, 22.061], [3.588, 9.489, 18.367], [1.785, 6.73, 19.816], [3.559, 8.923, 23.875], [9.01, 8.243, 17.428], [5.324, 8.178, 18.001], [0.084, 0.08, 20.26], [1.805, 1.276, 21.861], [8.536, 1.377, 15.686], [0.08, 5.359, 20.18], [3.454, 5.366, 20.135], [5.308, 3.998, 22.061], [3.652, 2.718, 20.003], [8.809, 4.001, 22.064], [5.339, 6.723, 19.612], [3.568, 0.149, 20.115], [3.558, 1.23, 23.815], [0.057, 6.482, 23.825], [3.56, 10.362, 22.344], [10.457, 7.867, 19.814], [7.059, 6.481, 23.82], [1.81, 4.001, 22.059], [7.045, 10.362, 16.412], [7.031, 0.048, 20.192], [1.733, 0.09, 18.316], [5.37, 1.646, 19.738], [0.061, 3.671, 23.874], [8.857, 5.537, 17.997], [5.308, 7.777, 23.451], [0.057, 10.364, 22.345], [5.32, 1.055, 16.29], [7.057, 3.671, 23.876], [6.87, 2.439, 15.634], [0.058, 8.925, 23.874], [8.806, 1.277, 21.864], [10.435, 2.577, 19.781], [3.597, 4.015, 18.368], [7.03, 5.464, 20.261], [1.92, 2.908, 18.18], [8.75, 1.493, 19.796], [8.749, 6.494, 19.84], [8.808, 7.777, 23.451], [8.81, 6.528, 21.867], [3.56, 6.481, 23.823], [5.308, 2.526, 23.45], [5.306, 1.276, 21.864], [0.058, 1.231, 23.817], [1.826, 1.567, 19.732], [7.056, 8.922, 23.875], [0.338, 6.688, 15.994], [5.306, 6.524, 21.867], [5.041, 8.033, 14.647], [8.808, 2.526, 23.45], [1.807, 7.778, 23.454], [2.878, 7.12, 15.864], [4.847, 2.544, 17.71], [0.059, 5.116, 22.352], [5.309, 9.248, 22.058], [3.559, 5.115, 22.349], [7.059, 1.23, 23.821], [0.049, 9.438, 18.584], [7.059, 5.113, 22.349], [1.807, 6.528, 21.87], [1.808, 2.526, 23.446], [7.06, 10.364, 22.347], [3.558, 3.672, 23.874], [7.262, 7.855, 19.58], [3.8, 10.147, 16.373], [3.125, 4.397, 16.195], [10.377, 6.118, 13.718], [5.374, 0.195, 18.293], [4.044, 1.967, 14.697], [7.13, 2.575, 19.582], [6.947, 8.914, 14.297], [1.367, 2.967, 14.316], [0.027, 3.886, 18.042], [1.784, 5.666, 17.99], [9.496, 2.289, 17.089], [3.313, 3.726, 14.515], [4.922, 6.383, 15.97], [9.182, 5.04, 15.33], [5.802, 0.381, 14.181], [7.308, 4.244, 14.446], [3.07, 8.994, 14.484], [8.834, 6.589, 16.448], [8.168, 5.145, 12.708], [3.491, 7.891, 19.739], [1.67, 6.857, 12.802]]}, "structure_after_r2SCAN": {"cell_angstrom": [10.5, 10.5, 29.0], "elements": "Si O O O O Si Si O O O Si O Si O O Si Si O Si Si O O O O O O O Si O O Si O O O O O O O Si O Si Si O O Si O Si O O O O Si O O O O Si O O O Si O O Si O O Si O O Si Si Si O O O O Hf O O Hf Hf O O O O O Hf O O O O O Hf O O O Hf O O O O O O Hf O O Hf Hf Hf O O O O O Hf O O Hf Hf Hf O O Hf O O Hf O O O O Hf Hf O O Hf O Hf O Hf Hf O Hf Hf O O O O Y O O O Y O Y O O Nb Y O O Y Y Nb O O O", "tags": "1111101001001000110101010100110100111100100110101001001000011110010110111121112112111211121211222122111121221212211111122222212121221122221222221111111111111111111111", "positions_angstrom": [[8.893, 4.539, 11.498], [6.953, 8.772, 12.153], [4.184, 6.256, 11.843], [10.197, 9.638, 12.138], [9.49, 5.889, 10.797], [1.683, 9.349, 5.847], [9.161, 6.878, 9.523], [3.358, 4.165, 8.443], [4.925, 0.256, 5.605], [8.394, 8.17, 10.069], [9.61, 0.079, 6.032], [5.833, 0.377, 8.072], [-0.05, 2.682, 13.291], [0.012, 7.313, 8.724], [5.95, 8.423, 5.275], [5.747, 9.278, 8.342], [8.053, 2.009, 9.917], [10.159, 4.171, 12.529], [7.364, 8.308, 6.12], [4.319, 0.999, 13.162], [2.105, 6.207, 7.691], [0.76, 9.171, 14.576], [8.967, 1.576, 5.854], [9.099, 2.404, 14.168], [4.511, 8.769, 7.396], [5.753, 8.977, 9.893], [7.072, 8.589, 7.703], [4.584, 9.181, 5.802], [8.873, 0.739, 10.474], [3.8, 2.064, 9.759], [1.116, 0.447, 8.152], [4.708, 2.26, 12.2], [8.209, 4.13, 6.544], [3.106, 8.949, 5.124], [8.817, 10.242, 14.434], [5.228, 4.218, 10.515], [6.49, 1.932, 10.328], [3.213, 10.507, 12.662], [8.014, 2.541, 6.776], [8.266, 6.064, 8.444], [9.913, 9.268, 13.731], [0.682, 6.831, 7.319], [0.907, 7.991, 6.241], [0.251, 1.66, 12.056], [6.897, 8.154, 10.728], [1.533, 2.036, 8.137], [10.353, 0.384, 11.091], [8.243, 2.182, 8.348], [1.96, 5.47, 10.466], [2.145, 10.183, 7.159], [6.48, 2.259, 6.368], [5.056, 2.615, 10.646], [10.131, 0.107, 7.589], [10.202, 5.732, 6.663], [4.882, 4.534, 14.304], [7.892, 6.78, 5.95], [8.597, 5.654, 6.894], [3.987, 2.076, 7.177], [8.492, 9.428, 5.712], [9.122, 7.79, 13.884], [2.587, 6.034, 11.909], [4.091, 6.316, 9.306], [8.742, 3.347, 10.481], [5.31, 1.259, 6.809], [0.48, 10.253, 5.153], [2.325, 4.872, 13.037], [3.064, 2.584, 8.375], [0.884, 0.143, 9.798], [6.452, 6.584, 10.583], [2.675, 5.5, 9.01], [5.048, 5.83, 10.523], [1.529, 6.825, 16.584], [8.666, 0.023, 17.799], [1.514, 8.104, 17.596], [1.591, 9.168, 21.712], [4.853, 5.387, 17.778], [6.839, 9.34, 18.073], [6.947, 6.537, 15.38], [8.59, 9.168, 21.71], [3.369, 9.417, 18.05], [1.601, 6.715, 19.511], [3.342, 8.842, 23.524], [8.691, 8.097, 17.259], [5.134, 8.052, 17.653], [-0.217, -0.008, 19.87], [1.587, 1.196, 21.51], [8.314, 1.228, 15.753], [-0.153, 5.316, 19.842], [3.247, 5.296, 19.83], [5.09, 3.917, 21.71], [3.437, 2.636, 19.741], [8.591, 3.92, 21.713], [5.144, 6.622, 19.305], [3.33, 0.065, 19.793], [3.34, 1.149, 23.464], [-0.161, 6.401, 23.475], [3.342, 10.281, 21.994], [10.277, 7.812, 19.477], [6.841, 6.4, 23.47], [1.592, 3.92, 21.708], [6.764, 10.221, 16.139], [6.918, -0.022, 19.806], [1.506, 0.033, 17.979], [5.167, 1.564, 19.424], [-0.157, 3.59, 23.523], [8.635, 5.435, 17.666], [5.09, 7.696, 23.1], [-0.16, 10.283, 21.994], [5.056, 0.944, 16.028], [6.839, 3.59, 23.525], [6.678, 2.272, 15.483], [-0.16, 8.844, 23.523], [8.588, 1.196, 21.513], [10.287, 2.522, 19.603], [3.403, 3.933, 18.13], [6.839, 5.396, 19.904], [1.7, 2.856, 17.896], [8.568, 1.486, 19.337], [8.516, 6.481, 19.464], [8.59, 7.696, 23.101], [8.592, 6.448, 21.516], [3.342, 6.4, 23.472], [5.09, 2.445, 23.1], [5.088, 1.195, 21.514], [-0.16, 1.15, 23.466], [1.621, 1.503, 19.414], [6.839, 8.841, 23.524], [0.155, 6.645, 15.808], [5.088, 6.443, 21.516], [4.844, 7.962, 14.349], [8.59, 2.445, 23.099], [1.59, 7.697, 23.104], [2.668, 6.991, 15.517], [4.609, 2.428, 17.456], [-0.159, 5.035, 22.001], [5.091, 9.167, 21.708], [3.341, 5.034, 21.999], [6.841, 1.149, 23.471], [-0.166, 9.367, 18.221], [6.841, 5.032, 21.998], [1.589, 6.448, 21.519], [1.591, 2.445, 23.096], [6.842, 10.283, 21.997], [3.34, 3.591, 23.524], [6.982, 7.8, 19.366], [3.572, 10.012, 16.072], [2.937, 4.338, 16.027], [10.61, 6.213, 13.568], [5.152, 0.073, 18.012], [3.791, 1.887, 14.527], [6.885, 2.501, 19.317], [6.754, 8.87, 14.179], [1.25, 2.922, 14.211], [-0.158, 3.898, 17.916], [1.618, 5.631, 17.726], [8.983, 2.369, 17.261], [3.133, 3.702, 14.378], [4.75, 6.361, 15.738], [9.064, 5.063, 14.93], [5.534, 0.294, 13.949], [7.13, 4.103, 14.297], [2.878, 8.89, 14.063], [8.65, 6.488, 16.114], [7.618, 4.788, 12.38], [3.309, 7.823, 19.431], [1.766, 7.267, 12.53]]}, "run_times": ["melt and quench of 2 cells with the learned potential PET-MAD, 64 runs (166 atoms): 2,129 to 5,341 s each on 4 vCPUs (AMD EPYC, Intel Xeon).", "r²SCAN relaxation, 128 runs (166 atoms): 112 to 781 s each on 16 vCPUs (AMD EPYC, Intel Xeon).", "HSE06 single point, 4 runs (166 atoms): 390 to 720 s each on 16 vCPUs (AMD EPYC, Intel Xeon)."]}